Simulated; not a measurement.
{"formula": "Sc8CoAg2", "space_group": "Cm", "property": "magnetic ground state among collinear orders", "method": {"name": "r²SCAN", "program": "dft", "known_error": "On metals with no moment on V to Ni or in an f shell in our tests, it told rightly whether a magnet has a net moment or is an antiferromagnet in 4 of 7, gave moments to 7 of 18 that have no magnetic order, and made weak magnets' moments several times too large. Its competing phases and elements may have used any of our builds. Put on one zero, their energies agreed within 0.13 meV per atom in nine of ten, but about one magnetic run in fifty ended in another state."}, "notes": ["The moments are spins alone, and a site's is that within a sphere whose radius is about 0.4 of its atom's shortest bond.", "A label such as Sc1 counts that element's sites, in the structure's order.", "The polarisation is averaged over about 0.1 eV.", "r²SCAN puts the magnetic metals Cr, Fe and Co too low in energy beside many of their compounds, so one that has been made can seem unstable, most of all where that element is among its competing phases."], "caution": "Some of these results are doubtful; see the notes after them.", "structure": {"cell": {"a": 6.943, "b": 14.843, "c": 5.538, "beta": 122.73}, "sites": [["Sc", "2a", 0, 0, 0], ["Sc", "2a", 0.4646, 0, 0.6459], ["Sc", "4b", -0.0056, 0.1107, 0.485], ["Sc", "4b", 0.2278, 0.3071, 0.787], ["Sc", "4b", 0.4657, 0.114, 0.123], ["Co", "2a", 0.7205, 0, 0.4917], ["Ag", "4b", 0.2214, 0.2126, 0.2876]], "relaxed_in": "r²SCAN", "starting_structure": "a calculated one from the Alexandria database"}, "values": {"magnetic_order": "ferromagnetic", "kind_of_order_is_decided_in_this_method": false, "net_moment_μB_per_formula_unit": 0.95, "magnetisation_T": 0.046, "site_moments_μB": {"Sc1": 0.05, "Sc2": 0.1, "Sc3": 0.09}, "spin_polarisation_at_fermi_level_percent": 2, "list_of_orders": [{"order": "parallel spins", "energy_meV_per_magnetic_atom": 0}, {"order": "no moments", "energy_meV_per_magnetic_atom": 12.9}]}, "ground_state": {"method": "r²SCAN", "program": "dft", "energy_above_hull_meV_per_atom": 91}, "notes_on_the_results": {"notes": ["By their coarse meshes of k-points, the list's energies can be several meV off.", "The magnetic order is undecided, since a rougher run with opposed spins, which are slight within the atomic spheres, ended near or below parallel spins and wasn't followed up. The values are for the lowest of the other states. DFT often gives a metal weak moments that the real one lacks, so this one's may not be real.", "No state is clearly lower than this one, of those found from seven collinear starts. The list's distances and energies, per magnetic atom, are from rougher runs with fewer k-points, on the structure relaxed from parallel spins. With the two compared states relaxed and with the full k-points, the best other state lies 12.0 meV per magnetic atom higher. One rougher run, whose opposed spins are slight within the atomic spheres, ended 1.5 meV per magnetic atom below parallel spins, and isn't counted among the other states. So parallel spins may lead by less or not at all. The atoms that count as magnetic here are half of the Sc."]}}